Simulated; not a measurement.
{"material": "amorphous SiO₂/largely crystalline HfO₂ with an oxide layer of 75% B and 25% P", "family": "dipole layers between amorphous silica and largely crystalline hafnia", "design": {"dopant": "P", "codopant": "B", "share": 75}, "added_cations_1e14_per_cm2": {"B": 5.44, "P": 1.81}, "method": "Learned potentials made this structure. NEP89 quenched the two films, and PET-MAD relaxed them, and then, with every mass set to 25 u, melted the middle of the stack at 5000 K, held it at 3200 K for 4.5 ps, cooled it to 1400 K in 9 ps and then to 100 K, and relaxed it. r²SCAN at 500 eV (PAW, Γ point, dipole correction) then relaxed it for up to 12 steps, towards 0.12 eV/Å. Atoms tagged 0 stayed where the potentials put them, and those tagged 2 moved as one body. The undoped stacks' and crystalline oxides' values were calculated beforehand in the DFT code, with the same PAW files. A threshold shift is the vacuum step of a blank, which is the same stack with a layer of HfO₂, less this stack's. In trials with P alone, no chain of bonds joined the silica to the hafnia in 3 of 16 cells. The shift of such a cell is that of two separate faces with the oxide between them, and not of a bonded gate stack.", "check_against_measurements": "This method missed its check: for six elements, differences between mean shifts were 0.32 V off, where 0.25 was allowed and predicting no change gives 0.44. That supports a large change's direction, and not its size. The other quantities are unchecked. No measured shift was compared for B. No measured shift was compared for P.", "limits": "There is no silicon channel, gate metal or fixed charge, and the layer was put at the interface by hand. The potentials have no explicit long-range electrostatics. PET-MAD's energies favour large dipoles more than r²SCAN's do, so it probably exaggerates differences between layers. The slab's free faces can set its gap. The melt's height is fixed by an assumed volume for each oxide, which the added thickness mostly repeats.", "note": "This is one small glass. Its step scatters from glass to glass by 0.6 to 1.2 V, depending on the layer, so only the mean of many is a prediction. A state's shares are as the DFT code divides it among the atoms, and another division would give other shares.", "zero_of_the_shifts": "The blank only adds HfO₂ to HfO₂, which should shift nothing, yet its vacuum step lies 0.26 ± 0.05 V from that of the stack with no layer, for an unknown cause. So the zero of these shifts is unsure by about that much, and those from the blank were mostly more negative than the measured ones.", "threshold_shift_of_all_cells_V": {"mean": -0.31, "standard_error": 0.099, "cells": 124, "mean_from_the_stack_with_no_layer": -0.061}, "r2SCAN": {"vacuum_step_hafnia_less_silica_eV": -0.189, "slab_gap_eV": 4.161, "highest_filled_state_shares": {"O": 0.95, "Si": 0.0, "Hf": 0.04, "P": 0.0, "B": 0.01}, "lowest_empty_state_shares": {"O": 0.6, "Si": 0.4, "Hf": 0.0, "P": 0.0, "B": 0.0}, "threshold_shift_V": -1.077, "largest_force_left_eV_per_angstrom": 0.067, "dopants": {"B": {"effective_coordination_number": 2.95, "oxygen_bond_angstrom": 1.367, "share_of_its_oxygens_on_Si": 0.13, "share_of_its_oxygens_on_Hf": 0.53}, "P": {"effective_coordination_number": 3.96, "oxygen_bond_angstrom": 1.529, "share_of_its_oxygens_on_Si": 0.25, "share_of_its_oxygens_on_Hf": 0.5}}, "Si_O_Si_bridges": 45, "oxygens_on_one_Si": 6, "O_O_bonds": 0}, "structure_from_the_learned_potentials": {"cell_angstrom": [10.5, 10.5, 29.0], "elements": "O O Si O O O O O O Si Si O Si Si Si O O O Si O O O Si O O O Si Si O O Si O O O Si O Si O O Si O O O O O Si O Si O Si Si O O Si Si Si O O O O O Si O O O O Si Si O O O O Hf O O Hf Hf O O Hf O O O Hf O O O O O O O O O Hf O O O Hf Hf O O Hf O Hf O O Hf O Hf O Hf O O O Hf O Hf Hf O O O O O Hf Hf O Hf Hf Hf Hf O O O O O O Hf O O O O Hf O O P O O O B B B B O O O O O O O P O B B O O O", "tags": "0111101110000010111110111110000101101110001000100110001101101110110101012112212111112221121122221122211112222121211112222211211211111122112222221111111111111111111111", "positions_angstrom": [[4.499, 5.243, 8.019], [2.07, 2.761, 9.662], [6.021, 3.431, 11.296], [0.736, 6.061, 15.044], [2.055, 6.94, 11.217], [5.368, 9.921, 7.848], [6.506, 3.059, 16.338], [8.947, 0.452, 10.471], [10.232, 5.925, 10.269], [0.792, 3.009, 8.669], [7.914, 2.068, 6.395], [8.447, 5.785, 8.528], [2.76, 0.124, 5.654], [0.438, 2.083, 5.884], [8.887, 6.707, 9.788], [2.792, 8.955, 5.241], [1.529, 4.43, 11.662], [9.27, 8.322, 9.709], [0.838, 5.847, 11.415], [7.629, 6.678, 10.809], [4.347, 0.148, 14.239], [0.823, 3.657, 5.5], [3.522, 6.301, 11.296], [5.883, 0.778, 9.865], [8.279, 8.859, 12.085], [7.468, 2.627, 11.088], [0.719, 2.164, 13.021], [3.788, 9.513, 8.042], [1.086, 4.467, 7.95], [6.609, 2.054, 5.39], [2.963, 7.455, 6.072], [4.705, 6.757, 10.256], [4.731, 3.863, 5.764], [4.547, 0.23, 11.97], [4.823, 5.278, 9.545], [4.02, 1.155, 5.236], [2.742, 3.251, 11.101], [0.642, 3.296, 14.168], [4.039, 6.045, 12.782], [8.201, 5.135, 7.071], [9.337, 1.757, 5.642], [6.716, 5.608, 6.502], [9.894, 2.321, 12.091], [8.079, 3.522, 7.099], [2.84, 0.066, 7.274], [6.01, 0.874, 8.264], [6.057, 4.36, 9.929], [5.057, 2.26, 5.922], [9.622, 5.495, 6.301], [9.011, 2.082, 10.761], [5.022, 10.074, 10.603], [3.342, 8.028, 7.549], [1.396, 0.926, 5.194], [5.08, 5.308, 6.49], [1.084, 9.71, 13.011], [7.02, 7.857, 11.768], [7.493, 1.018, 7.585], [0.64, 0.626, 13.648], [8.07, 1.629, 17.728], [1.676, 6.366, 6.089], [3.446, 4.84, 10.402], [5.539, 5.698, 13.422], [9.866, 2.82, 9.536], [4.261, 6.503, 5.691], [3.74, 9.619, 9.679], [0.283, 9.429, 11.634], [0.707, 5.04, 6.438], [9.306, 9.436, 10.942], [0.707, 1.94, 7.466], [2.142, 2.156, 12.209], [5.08, 1.998, 7.535], [5.981, 8.832, 10.996], [9.044, 4.747, 22.267], [9.132, 10.229, 20.115], [4.984, 10.091, 16.401], [3.792, 2.16, 23.372], [7.292, 2.161, 23.374], [3.632, 5.286, 17.869], [5.542, 6.109, 23.747], [5.202, 9.345, 18.258], [1.731, 10.134, 20.237], [5.933, 2.342, 19.61], [0.393, 7.864, 18.065], [9.172, 9.034, 18.345], [0.288, 8.883, 21.991], [9.045, 3.304, 23.796], [3.792, 8.882, 21.988], [2.021, 7.479, 19.912], [0.702, 5.162, 17.729], [3.796, 6.161, 21.788], [6.777, 6.027, 17.708], [3.001, 0.96, 15.997], [7.287, 8.881, 21.989], [9.037, 9.995, 22.274], [7.29, 6.162, 21.788], [9.038, 0.861, 23.746], [2.069, 5.009, 20.08], [1.985, 9.074, 18.602], [5.54, 9.999, 22.277], [7.297, 3.632, 21.98], [2.041, 3.302, 23.79], [0.316, 1.118, 19.728], [1.621, 2.861, 16.581], [0.212, 4.183, 15.874], [8.888, 7.3, 19.471], [0.293, 6.163, 21.787], [5.545, 4.749, 22.265], [5.541, 0.864, 23.753], [0.289, 7.406, 23.377], [8.127, 4.136, 17.828], [3.791, 7.407, 23.377], [3.626, 3.204, 15.392], [9.036, 8.55, 23.801], [5.478, 5.163, 20.145], [0.351, 6.328, 19.432], [3.572, 0.014, 18.523], [2.129, 3.735, 18.489], [0.291, 2.159, 23.371], [2.04, 6.107, 23.743], [3.795, 3.631, 21.978], [2.041, 0.86, 23.744], [0.288, 0.912, 21.787], [5.56, 7.703, 19.634], [7.323, 0.987, 19.657], [7.287, 7.406, 23.378], [0.287, 10.388, 18.101], [4.808, 4.211, 16.568], [2.04, 9.994, 22.272], [6.989, 6.425, 19.739], [3.795, 6.44, 19.545], [0.074, 3.021, 18.814], [3.92, 2.83, 18.031], [2.155, 2.194, 19.832], [8.94, 2.33, 20.188], [3.798, 0.912, 21.79], [2.04, 8.55, 23.8], [4.116, 1.537, 19.698], [3.663, 7.989, 18.064], [7.288, 0.912, 21.79], [0.293, 3.632, 21.976], [5.538, 8.553, 23.806], [2.044, 4.746, 22.265], [9.041, 6.109, 23.745], [5.543, 3.306, 23.792], [7.909, 2.861, 16.899], [8.728, 5.83, 16.299], [9.325, 4.738, 20.048], [6.4, 7.063, 13.048], [4.134, 0.223, 15.582], [3.813, 10.371, 13.042], [9.546, 3.43, 19.643], [7.85, 5.387, 17.262], [5.522, 10.375, 20.121], [4.442, 2.874, 11.328], [10.478, 6.411, 12.7], [9.117, 7.278, 14.513], [0.771, 8.41, 14.039], [9.02, 3.03, 15.856], [6.153, 4.416, 12.599], [0.083, 7.034, 14.095], [2.671, 9.627, 12.854], [2.78, 2.297, 15.972], [8.738, 7.18, 15.862], [8.498, 8.226, 16.593], [7.237, 9.771, 18.37], [5.377, 5.402, 14.991]]}, "structure_after_r2SCAN": {"cell_angstrom": [10.5, 10.5, 29.0], "elements": "O O Si O O O O O O Si Si O Si Si Si O O O Si O O O Si O O O Si Si O O Si O O O Si O Si O O Si O O O O O Si O Si O Si Si O O Si Si Si O O O O O Si O O O O Si Si O O O O Hf O O Hf Hf O O Hf O O O Hf O O O O O O O O O Hf O O O Hf Hf O O Hf O Hf O O Hf O Hf O Hf O O O Hf O Hf Hf O O O O O Hf Hf O Hf Hf Hf Hf O O O O O O Hf O O O O Hf O O P O O O B B B B O O O O O O O P O B B O O O", "tags": "0111101110000010111110111110000101101110001000100110001101101110110101012112212111112221121122221122211112222121211112222211211211111122112222221111111111111111111111", "positions_angstrom": [[4.499, 5.243, 8.019], [2.078, 2.76, 9.65], [6.028, 3.438, 11.3], [0.749, 6.087, 15.022], [2.068, 6.945, 11.226], [5.368, 9.921, 7.848], [6.556, 3.074, 16.338], [8.946, 0.461, 10.459], [10.251, 5.947, 10.25], [0.792, 3.009, 8.669], [7.914, 2.068, 6.395], [8.447, 5.785, 8.528], [2.76, 0.124, 5.654], [0.438, 2.083, 5.884], [8.9, 6.717, 9.778], [2.792, 8.955, 5.241], [1.522, 4.438, 11.646], [9.274, 8.334, 9.691], [0.843, 5.86, 11.41], [7.646, 6.687, 10.8], [4.319, 0.181, 14.222], [0.823, 3.657, 5.5], [3.529, 6.295, 11.309], [5.886, 0.784, 9.859], [8.29, 8.868, 12.068], [7.475, 2.632, 11.086], [0.728, 2.175, 13.026], [3.788, 9.513, 8.042], [1.086, 4.467, 7.95], [6.609, 2.054, 5.39], [2.963, 7.455, 6.072], [4.707, 6.754, 10.262], [4.731, 3.863, 5.764], [4.561, 0.227, 11.957], [4.823, 5.28, 9.547], [4.02, 1.155, 5.236], [2.744, 3.254, 11.095], [0.658, 3.318, 14.157], [4.053, 6.041, 12.79], [8.201, 5.135, 7.071], [9.337, 1.757, 5.642], [6.716, 5.608, 6.502], [9.905, 2.32, 12.087], [8.079, 3.522, 7.099], [2.84, 0.066, 7.274], [6.01, 0.874, 8.264], [6.057, 4.36, 9.924], [5.057, 2.26, 5.922], [9.622, 5.495, 6.301], [9.017, 2.087, 10.764], [5.033, 10.073, 10.596], [3.342, 8.028, 7.549], [1.396, 0.926, 5.194], [5.08, 5.308, 6.49], [1.091, 9.725, 12.991], [7.034, 7.865, 11.756], [7.493, 1.018, 7.585], [0.65, 0.632, 13.641], [8.126, 1.609, 17.701], [1.676, 6.366, 6.089], [3.449, 4.837, 10.404], [5.56, 5.711, 13.428], [9.87, 2.822, 9.533], [4.261, 6.503, 5.691], [3.743, 9.622, 9.675], [0.291, 9.444, 11.612], [0.707, 5.04, 6.438], [9.314, 9.447, 10.927], [0.707, 1.94, 7.466], [2.148, 2.168, 12.205], [5.08, 1.998, 7.535], [5.999, 8.831, 10.963], [9.04, 4.816, 22.253], [9.138, 10.276, 20.096], [4.991, 10.12, 16.373], [3.788, 2.229, 23.359], [7.288, 2.23, 23.361], [3.65, 5.347, 17.872], [5.537, 6.178, 23.734], [5.206, 9.39, 18.236], [1.743, 10.2, 20.219], [5.94, 2.372, 19.554], [0.388, 7.909, 18.059], [9.164, 9.082, 18.327], [0.284, 8.952, 21.977], [9.041, 3.374, 23.783], [3.788, 8.951, 21.974], [2.02, 7.538, 19.897], [0.705, 5.206, 17.702], [3.792, 6.23, 21.775], [6.768, 5.911, 17.685], [3.054, 1.057, 15.992], [7.282, 8.95, 21.976], [9.033, 10.064, 22.26], [7.286, 6.232, 21.775], [9.034, 0.93, 23.733], [2.062, 5.074, 20.066], [1.984, 9.123, 18.592], [5.536, 10.068, 22.263], [7.293, 3.701, 21.967], [2.037, 3.371, 23.777], [0.319, 1.17, 19.713], [1.663, 2.94, 16.567], [0.221, 4.208, 15.872], [8.874, 7.352, 19.455], [0.288, 6.232, 21.774], [5.541, 4.818, 22.252], [5.537, 0.933, 23.74], [0.285, 7.475, 23.363], [8.238, 4.106, 17.787], [3.787, 7.476, 23.363], [3.689, 3.307, 15.412], [9.032, 8.62, 23.788], [5.466, 5.208, 20.14], [0.35, 6.38, 19.417], [3.582, 0.065, 18.499], [2.145, 3.797, 18.485], [0.286, 2.228, 23.357], [2.036, 6.176, 23.73], [3.79, 3.7, 21.965], [2.036, 0.929, 23.73], [0.284, 0.981, 21.774], [5.607, 7.721, 19.57], [7.328, 1.03, 19.645], [7.283, 7.475, 23.364], [0.294, 10.438, 18.092], [4.874, 4.274, 16.619], [2.036, 10.063, 22.258], [7.007, 6.423, 19.717], [3.805, 6.504, 19.542], [0.094, 3.08, 18.817], [3.934, 2.886, 18.014], [2.167, 2.252, 19.816], [8.926, 2.391, 20.157], [3.794, 0.981, 21.776], [2.036, 8.619, 23.786], [4.115, 1.573, 19.683], [3.67, 8.04, 18.066], [7.284, 0.981, 21.777], [0.288, 3.701, 21.963], [5.533, 8.622, 23.792], [2.04, 4.815, 22.252], [9.037, 6.178, 23.732], [5.539, 3.376, 23.778], [7.965, 2.836, 16.865], [8.722, 5.815, 16.252], [9.316, 4.798, 20.028], [6.408, 7.077, 13.028], [4.145, 0.28, 15.571], [3.812, 10.381, 13.028], [9.546, 3.486, 19.625], [7.878, 5.335, 17.23], [5.519, 10.42, 20.106], [4.449, 2.885, 11.328], [10.466, 6.428, 12.682], [9.125, 7.312, 14.505], [0.78, 8.421, 14.008], [9.062, 2.989, 15.805], [6.167, 4.432, 12.592], [0.082, 7.052, 14.08], [2.675, 9.632, 12.821], [2.842, 2.394, 15.98], [8.728, 7.174, 15.85], [8.478, 8.199, 16.606], [7.235, 9.803, 18.36], [5.442, 5.438, 14.997]]}, "run_times": ["melt and quench of 2 cells with the learned potential PET-MAD, 64 runs (166 atoms): 1,981 to 5,864 s each on 4 vCPUs (AMD EPYC, Intel Xeon).", "r²SCAN relaxation, 127 runs (166 atoms): 99 to 917 s each on 16 vCPUs (AMD EPYC, Intel Xeon).", "HSE06 single point, 4 runs (166 atoms): 399 to 1,049 s each on 16 vCPUs (AMD EPYC, Intel Xeon)."]}